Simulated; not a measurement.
{"property": "core-level binding energies and their shifts (XPS)", "surface": "bare cubic TaN(100), distorted", "species": "H2Se (hydrogen selenide), after a reaction on the surface. It is split into HSe (bonded to the surface's Ta) and H (bonded to the surface's N). Within the adsorbate 1 Se–H bond opened. Within the slab 8 Ta–N bonds opened and 4 Ta–N bonds formed.", "structure_from": "r²SCAN+rVV10 in our DFT code relaxed it, after a search with a learned potential. That search was for the whole adsorbate and met this product on the way, so other products may lie lower, and the barrier to it wasn't calculated.", "series": ["Core levels of the products of the adsorption of the hydrides of Ge, As, Se and Br on bare cubic TaN(100), distorted, changing the element", "Core levels of the products of the adsorption of the hydrides of group 16 on bare cubic TaN(100), distorted, changing the element"], "slab": "The slab was cut from the bulk crystal, with 3 atomic layers. The lowest is held at the bulk's places. The best arrangements from annealing with the learned potential PET-MAD-S were at most 0.01 eV lower in DFT. Here its cell has 48 Ta, 48 N, Se and 2 H in all, on 1.54 nm², which makes 0.65 of the added species per nm². Real cubic TaN has vacancies. This perfect, thin slab distorts, which lifts one top N in four and lowers the energy by about 0.17 eV for each top Ta. That pattern is this cell's, not a measured one, and an adsorbate can change it. The clean face is metastable, as a rearranged form of a slab of 64 atoms lies about 0.9 eV lower in r²SCAN+rVV10.", "definition": "A binding energy is the energy that takes one electron out of that atom's core shell, with the other electrons relaxed and the nuclei held, as in the main line of an X-ray photoelectron spectrum (XPS). It counts from the Fermi level. For a shift from a gas, the clean face's work function is added. A shift is this line less the other, so that a positive one is a higher binding energy. Its initial-state part is the change in the depth of the shell's Kohn–Sham level without a hole, and its final-state part is the rest, which is negative where the hole is better screened. Satellites, multiplets and vibrations are left out.", "method": "Plane-wave PAW DFT in VASP 6.6.1, in r²SCAN, RPBE and PBEsol, all on that one structure, with a cutoff of 450 eV, real-space projectors, Gaussian smearing of 0.15 eV, a Γ-centred 3×3 mesh, and the Coulomb kernel cut off across the vacuum. The PAW files are Ta_pv, N_GW, Se_GW and H. Each energy is the difference of two self-consistent total energies, with and without the hole (ΔSCF). The hole is spherical and has no spin, and the rest of the core is frozen. The runs have no spin. The electron goes to the Fermi level. Our own classical correction, for a charge and its mirror image with the calculated dipole, takes out the repulsion of the hole's periodic images. Charges are Bader's, from critic2, and count the hole's own. They're only a rough guide to a shift, since a hole makes its atom's basin swell, and the border between two atoms of one element moves easily. So a species' gain of Bader electrons overstates what the hole draws from the slab, most of all where its atom is bonded to the surface. A bond here is a distance within about 0.4 Å of the sum of two covalent radii.", "scale": "The calculation gives only differences, so each functional is made to match one measured line of each element, which no shift depends on: Se 3d5/2 at 53.1 eV from the Fermi level in 2H-NbSe₂ (as given by Merentsov et al., 2023); Ta 4f7/2 at 21.6 eV from the Fermi level in tantalum (as given by the X-Ray Data Booklet); N 1s at 405.52 eV in NH3 gas (as given by Jana and Herbert, 2023).", "known_errors": "Our lab check was on faces of metals, clean and with atoms or small molecules. r²SCAN missed 19 measured shifts of the substrate's own top atoms by 0.07 eV on average, or 20% of their mean size (RPBE by 0.06 eV and PBEsol by 0.06 eV), and by 0.1 at most, and had the right sign in 15 of the 15 of 0.2 eV or more. It missed 34 binding energies by 0.20 eV on average, or 0.05% (RPBE by 0.26 eV and PBEsol by 0.27 eV), and by 0.7 at most. In a change of those from one species or surface to another it missed by 0.29 eV, or 23% of the changes' mean size. That met our own marks. It had no case like this one, with such a species on this sort of substrate, so these values' errors may be larger. The scale of Se and Ta is set in a metallic crystal, and carries over to other materials less well. On such scales r²SCAN's binding energies of gases were off from measurements by -0.1 to +0.1 eV for Sn, -1.2 to -0.3 eV for Ti, -1.1 to -0.3 eV for Cr, +0.3 to +0.4 eV for Fe and +0.2 to +0.9 eV for Co (at most 0.3%), and no other element was tested. A distance between such a line and another element's has that error too, and shifts between like compounds should be surer. On the molecules by which we chose the PAW files, r²SCAN's shifts differed on average from those of all-electron PySCF, whose whole core relaxes, by 0.03 eV for Se (2%; 2 molecules; 0.03 eV in the final-state part alone), 0.19 eV for Ta (6%; 3 molecules; 0.07 eV in the final-state part alone) and 0.04 eV for N (1%; 8 molecules; 0.02 eV in the final-state part alone). In tests on Al, Cu or Ru, a line moved by 0.02 eV on average and 0.07 at most with the holes twice as far apart, at the same coverage (6 holes, in PBEsol); by 0.01 eV on average and 0.02 at most with a finer k-mesh (6 holes, in PBEsol); by 0.04 eV on average and 0.14 at most with a cutoff of 600 eV and exact projectors (6 holes, in r²SCAN). At the top of a tall species the holes' distance moved one by 0.11 eV. No thicker slab of a metal was tested. No shift of a surface species from a free molecule was checked against measurements, and such a one also has the error of the face's vacuum level. The lines are for this coverage, and include the field of the species in the other cells. In three PBEsol tests outside metals, a quarter of the coverage moved a line by 0.14 to 0.37 eV, or 14 to 27% of the species' change to the vacuum level. A line also depends on its structure: bonds 0.02 Å shorter moved one molecule's Hf 4f by 0.22 eV.", "substrate": {"about": "Its own lines are of a hole in a supercell of 128 atoms of the bulk crystal, at the slab's calculated lattice. The scales' crystals have lattices of their own, so even a pure metal's line can differ a little from the one that sets its scale.", "doubt": "Ta's levels in the clean slab's middle lie 0.8 eV higher than the bulk's, from the Fermi level in r²SCAN. So the slab is probably too thin, or too distorted, and its lines and shifts may be off by as much.", "binding_energy_eV": {"Ta 4f7/2": {"r²SCAN": 24.02, "RPBE": 23.92, "PBEsol": 23.89}, "N 1s": {"r²SCAN": 398.42, "RPBE": 398.45, "PBEsol": 398.64}}, "clean_face's_work_function_eV": {"r²SCAN": 3.28, "RPBE": 3.18, "PBEsol": 3.49}, "work_function_with_the_species_in_r²SCAN_eV": 3.6}, "lines": [{"line": "Se 3d5/2", "atom": "Se1", "which_is": "Se in HSe, bonded to H, and to 2 Ta of the surface", "atoms_like_it_with_itself": 1, "bond_lengths_ang": {"H": [1.47], "surface Ta": [2.73, 2.96]}, "height_over_the_clean_face's_outermost_heavy_atom_ang": 1.8, "binding_energy_eV": {"r²SCAN": 54.82, "RPBE": 54.67, "PBEsol": 54.55}, "shifts": [{"from": "free H2Se's Se bonded to 2 H", "eV": {"r²SCAN": -4.38, "RPBE": -4.42, "PBEsol": -4.17}, "initial-state_part_in_r²SCAN_eV": -1.01, "final-state_part_in_r²SCAN_eV": -3.37}], "in_r²SCAN": {"bader_charge_without_and_with_the_hole_e": [-0.41, -0.21], "species'_gain_of_bader_electrons_with_the_hole": 0.55, "correction_for_the_hole's_images_already_included_eV": -0.02}}, {"line": "Ta 4f7/2", "atom": "Ta2", "which_is": "surface Ta bonded to 4 N, and to Se of the species", "atoms_like_it_with_itself": 1, "bond_lengths_ang": {"N": [2.21, 2.25, 2.29, 2.29], "species Se": [2.96]}, "height_over_the_clean_face's_outermost_heavy_atom_ang": -0.6, "binding_energy_eV": {"r²SCAN": 23.45, "RPBE": 23.3, "PBEsol": 23.27}, "shifts": [{"from": "the substrate's own line", "eV": {"r²SCAN": -0.57, "RPBE": -0.62, "PBEsol": -0.62}, "initial-state_part_in_r²SCAN_eV": -0.77, "final-state_part_in_r²SCAN_eV": 0.2}], "in_r²SCAN": {"bader_charge_without_and_with_the_hole_e": [1.47, 0.92], "correction_for_the_hole's_images_already_included_eV": 0.0}}, {"line": "N 1s", "atom": "N3", "which_is": "surface N bonded to H and Ta", "atoms_like_it_with_itself": 1, "bond_lengths_ang": {"H": [1.01], "Ta": [1.76]}, "height_over_the_clean_face's_outermost_heavy_atom_ang": 1.7, "binding_energy_eV": {"r²SCAN": 396.93, "RPBE": 396.9, "PBEsol": 397.0}, "shifts": [{"from": "the substrate's own line", "eV": {"r²SCAN": -1.5, "RPBE": -1.55, "PBEsol": -1.64}, "initial-state_part_in_r²SCAN_eV": -2.13, "final-state_part_in_r²SCAN_eV": 0.63}], "in_r²SCAN": {"bader_charge_without_and_with_the_hole_e": [-1.29, -1.21], "correction_for_the_hole's_images_already_included_eV": -0.01}}, {"line": "Ta 4f7/2", "atom": "Ta4", "which_is": "surface Ta bonded to 5 N, and to Se of the species", "atoms_like_it_with_itself": 1, "bond_lengths_ang": {"N": [2.23, 2.26, 2.26, 2.27, 2.28], "species Se": [2.73]}, "height_over_the_clean_face's_outermost_heavy_atom_ang": -0.6, "binding_energy_eV": {"r²SCAN": 23.8, "RPBE": 23.67, "PBEsol": 23.65}, "shifts": [{"from": "the substrate's own line", "eV": {"r²SCAN": -0.22, "RPBE": -0.24, "PBEsol": -0.24}, "initial-state_part_in_r²SCAN_eV": -0.24, "final-state_part_in_r²SCAN_eV": 0.02}], "in_r²SCAN": {"bader_charge_without_and_with_the_hole_e": [1.81, 1.29], "correction_for_the_hole's_images_already_included_eV": 0.0}}], "agreement_of_the_functionals": {"shifts_whose_sign_they_agree_on": 4, "shifts_whose_sign_they_disagree_on": 0, "their_mean_span": "0.12 eV, or 7% of the shifts' mean size"}, "clean_face's_top_atoms'_binding_energies_in_r²SCAN_eV": ["N bonded to 5 Ta, 0.0 Å deep: 397.65", "Ta bonded to 5 N, 0.7 Å deep: 23.85", "N bonded to 5 Ta, 0.6 Å deep: 397.33"], "structure": {"about": "In Å, with z along the outward normal. The atoms with lines are numbered, and the rest of the species and the slab's nearest atoms follow.", "cell_ang": [[12.409, 0.0, 0.0], [0.0, 12.409, 0.0], [0.0, 0.0, 18.0]], "atoms": ["Se1 0.00 0.00 0.00", "Ta2 1.68 -0.10 -2.44", "N3 1.73 3.13 -0.12", "Ta4 -1.27 -0.04 -2.41", "H -0.17 -1.43 0.32", "H 1.68 3.11 0.89", "Ta 1.77 3.07 -1.88", "N 0.27 1.61 -2.39", "N -2.92 1.42 -2.08", "N 0.20 -1.79 -2.48", "N -1.39 -0.20 -4.66", "N -2.88 -1.64 -2.33", "N 3.32 1.49 -2.33", "N 3.35 -1.66 -2.33", "Ta 0.39 -1.50 -4.57", "Ta 0.34 1.30 -4.55", "Ta -2.72 1.46 -4.36", "Ta 3.17 -1.50 -4.56", "Ta 3.18 1.29 -4.56", "Ta -1.40 2.92 -2.52", "N 3.35 4.53 -2.39", "N 0.26 4.59 -2.46", "Ta -3.02 -1.69 -4.57", "Ta 1.89 -3.32 -2.54", "Ta -4.55 0.00 -2.45", "Ta -1.43 -3.32 -2.52", "Ta 4.99 0.00 -2.52"]}, "run_times": ["the ground state of a slab in VASP, in PBEsol and then RPBE and then r²SCAN (99 atoms): 2,294 s on 16 vCPUs (AMD EPYC).", "a core hole of a slab in VASP, in PBEsol and then RPBE and then r²SCAN, 4 runs (99 atoms): 2,511 to 3,917 s each on 16 vCPUs (AMD EPYC, Intel Xeon)."]}